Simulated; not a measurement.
{"formula": "AgPO2F2", "space_group": "C2/c", "property": "point defect", "of": {"defect": "F vacancy", "site": ["F", "8f", 0.1136, 0.2297, 0.355]}, "method": {"name": "r²SCAN supercell at one k-point, searched from several starting structures in PBEsol, corrected for its size, and set against HSE06's band edges", "program": "VASP 6.6.1, with our DFT code for the band edges and the permittivity, and pydefect 0.10.1 for the correction", "known_error": "Seven anion vacancies' levels were 0.6 eV from measured ones on average; formation energies were 0.5 eV off for Schottky and Frenkel pairs, nearly all in halides, and a like calculation of neutral oxygen vacancies was 0.8 eV off."}, "notes": ["Only the nearest neighbours are listed, so longer bonds may be left out.", "The remaining notes are on the crystal's structure and ground state.", "r²SCAN puts Cu's and Ag's filled d levels too high, so such a compound's gap is typically 0.8 to 1.5 eV too narrow, and can close."], "caution": "Some of these results are doubtful; see the notes after them.", "structure": {"cell": {"a": 11.615, "b": 24.221, "c": 5.985, "beta": 116.49}, "sites": [["Ag", "8f", 0.0715, 0.0585, 0.0291], ["Ag", "8f", 0.1634, 0.1875, 0.8926], ["P", "4e", 0, 0.1882, 0.25], ["P", "4e", 0, 0.6851, 0.25], ["P", "8f", 0.241, 0.0686, 0.687], ["O", "8f", 0.0034, 0.1574, 0.0375], ["O", "8f", 0.123, 0.2838, 0.8693], ["O", "8f", 0.1351, 0.0383, 0.4774], ["O", "8f", 0.2202, 0.0899, 0.8991], ["F", "8f", 0.0065, 0.3565, 0.559], ["F", "8f", 0.1136, 0.2297, 0.355], ["F", "8f", 0.1367, 0.4673, 0.2137], ["F", "8f", 0.2163, 0.3831, 0.4291]], "relaxed_in": "r²SCAN", "starting_structure": "a calculated one from the Materials Project"}, "values": {"stable_charges": null, "transition_levels": null, "formation_energy_with_fermi_level_at_valence_band_top_eV": null, "formation_energy_with_fermi_level_in_mid_gap_eV": null}, "ground_state": {"method": "r²SCAN", "program": "our DFT code", "energy_above_hull_meV_per_atom": 0, "magnetic_order": "none"}, "notes_on_the_results": {"notes": ["Charges from +1 to −1 were calculated, in a supercell of 96 atoms whose images lie 11.6 Å apart. There, at one mean-value k-point, away from Γ, VASP relaxed seven defect structures with PBEsol, and then, with r²SCAN, the best at each charge that the defect held. A relaxation stops, often at its first step in the second functional, once it is predicted to gain under 4 meV more in the first or 8 meV in the second, and that gain is counted. One that runs out of steps may have up to 50 meV left. The size correction (after Kumagai and Oba) uses a static permittivity taken as 3.7 to 5.1 by axis. In our DFT code's perturbation theory with r²SCAN a polar vibration is too near zero in frequency to fix the permittivity, and that vibration is taken as real and very soft. Of two sites it is on the one that is lowest at a charge of +1, by 0.38 eV in PBEsol. Its other charges were started only there, and on another site its levels may differ. Of the four sites that F has, only three were calculated.", "The band edges are HSE06's, by our DFT code, 3.6 eV apart. Aligned by the mean electrostatic potential, HSE06's valence-band top lies 0.97 eV below r²SCAN's, and its conduction-band bottom 0.44 eV above r²SCAN's, whose gap is 2.17 eV with the supercell's settings. Unless it is said below, a deep level stays put while those edges move, so its depth changes by that edge's shift.", "The defect's levels aren't settled, since at a charge of 0 a run didn't finish or didn't settle, and at a charge of −1 the whole cell rearranged. Started from the same rearrangement, the perfect supercell gains nothing that matters in PBEsol, so the rearrangement is the defect's own, and reaches too far for this cell.", "The study goes on without counting those runs of the defect, so none of the numbers below is settled. That leaves no calculated state at a charge of −1, though one there may be stable. It may lie far lower, so any formation energy below may be far too high, and any charge beyond those that were calculated is a guess. As the Fermi level rises through the gap, the defect's charge goes from +1 to 0. (+1/0) lies 0.53 eV above the valence-band top and 3.05 eV below the conduction-band bottom. A missing state could only deepen the donor level.", "At a charge of +1, one F atom nearby moves 1.6 Å, to lie between two empty sites, and then has 1 P at 1.56 Å. At a charge of 0, with one unpaired electron and 57% of the atoms' spin on three Ag and one O, one Ag atom nearby moves 2.0 Å towards the site, and then has 2 O at 2.17 to 2.55 Å and 1 P at 2.31 Å.", "Formation energy, not settled: 1.97 eV with the Fermi level in mid-gap (1.44 eV at the valence-band top and 1.97 eV at the conduction-band bottom), under the conditions of growth that favour the defect most, with a chemical potential, counted from the element at 0 K, of −2.99 eV for F, in equilibrium with elemental Ag, solid AgPO₃ from the Materials Project and solid POF₃ from Alexandria. Under the conditions that favour it least, it costs 0.63 eV more.", "At a charge of +1 the defect can capture an electron from the conduction-band bottom, which frees 3.05 eV. Its luminescence isn't settled, since its levels aren't, so these numbers are only for information. The atoms then move, by 17.6 amu^½ Å in mass-weighted distance, and give 0.99 eV to phonons, so the emission peaks at 2.06 eV. Of that relaxation, 0.30 eV is the correction for the cell's size, mostly for the ions' polarisation beyond it. The motion and its forces are only those within the cell. By the forces that set off that motion, the phonons' mean energy is 49 meV, and so the Huang–Rhys factor is 20. That makes the band 0.52 eV wide at half its height in the cold, and 0.60 eV at 300 K. The two states' parabolas cross 1.1 eV up, which is the classical barrier to capture without light. Any error in HSE06's gap passes into these energies.", "At a charge of 0 and −1 at least one starting structure didn't settle, or rearranged the whole cell, and is left out. It didn't settle on every site, so a lower one may have been missed. (+1/0) lies inside r²SCAN's own valence band, and is in the gap only if it really stays put while that edge moves to HSE06's.", "These further numbers aren't settled. A state at a charge of −1 isn't counted, since the whole cell rearranged. If it is counted, then by r²SCAN's own states, at +1, 0 and −1, (0/−1) lies 1.31 eV above the valence-band top. The formation energy in mid-gap is then 1.50 eV, under the conditions of growth that favour the defect most."]}, "run_times": {"this_property": ["Our DFT code, r²SCAN single point (48 atoms, 12 k-points): 37 s on 4 vCPUs (AMD EPYC).", "Our DFT code, HSE06 single point with band energies (48 atoms, 12 k-points, bands at 1 k-point): 4.2 min on 32 vCPUs (AMD EPYC).", "Our DFT code, r²SCAN single point with band energies (48 atoms, 36 k-points, bands at 4 k-points): 21 s on 16 vCPUs (AMD EPYC).", "Our DFT code, r²SCAN DFPT Γ-point phonons, permittivity and Born charges with their ground state (48 atoms, 24 k-points, further k-points of its own for the field's response): 7.3 min on 16 vCPUs (AMD EPYC).", "pydefect, finite-size charge corrections, 7 runs: 2 to 3 s each on 4 vCPUs, summing to 16 s.", "Its runs, timed or not, include those on the perfect crystal, and any on an element, but not those behind its hull of competing phases."]}}